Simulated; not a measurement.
{"material": "AlN with Y on 25% of the cation sites, with the dopants in quasi-random arrangement 4, stress-free", "series": ["AlN with 12 Y on cation sites, in a cell of 48 formula units, stress-free: the dopants' arrangement changes", "AlN with 12 X on cation sites, in a cell of 48 formula units, with the dopants in quasi-random arrangement 4, stress-free: the element X changes", "AlN with n Y on cation sites, in a cell of 48 formula units, with the dopants in quasi-random arrangement 4, stress-free: the number n changes"], "method": "Plane-wave PAW DFT in our DFT code, with static nuclei, in a neutral periodic cell of 48 formula units, Al36Y12N48. Structures were searched with the learned potential PET-MAD, which also proposed the steps, and relaxed on r²SCAN+rVV10's forces at the k-point (¼, ¼, ¼). Values in r²SCAN, PBEsol and LDA are each relaxed again in that functional, on its own lattice, and HSE06's are single points on the r²SCAN+rVV10 structures. Energies, gaps and charges are taken on four k-points that include Γ, after a search for lower electronic states, which also tries spin in the main method, and in the others if the gap is narrow. A gap is between the last filled and the first empty level there, a defect's included. The smooth cutoff is centred at 570 eV, or 510 eV in HSE06. The cell's size and c/a are free, and it keeps its hexagonal shape. The cations are in one fixed quasi-random arrangement. Coordinations are Hoppe's effective ones, with their weighted bond lengths. The dopants' and vacancies' sites aren't searched again in the reversed state, so it can differ in energy. Uniform reversal is a climbing elastic band on which the columns of atoms along c are held in step. The atoms are otherwise free. A barrier is its top over the starting state. That top wasn't tested for a second unstable direction, so a lower way may lie beside it. The polarisation is half the charge that a reversal moves along c, by Berry phases. Those phases, and the images' and the reversed state's energies, are at (¼, ¼, ¼). The steepest slope is the field along c at which the band's own path would run downhill throughout. Nothing is relaxed in a field, so it only estimates the intrinsic coercive field. Real films switch by nuclei and moving walls, at lower fields. The free path holds no atoms, and its barrier depends on the cell's size. It was searched with PET-MAD, on which its way between the saddles rests. The other methods have only the saddle that is highest in the main one.", "known_errors": ["The checks against measurements give mean differences, for r²SCAN+rVV10 unless another method is named. Our marks were set beforehand. A value's is in brackets, and changes between compositions or stresses have to be within 50% of their size, with 80% going the right way.", "The polarisation, against the remanent one of AlScN, AlBN, AlYN, AlGdN, GaScN and ZnMgO films: 7% off on 15 values (mark 10%); the changes are 37% off; 6 of 6 go the right way. This met our marks.", "The steepest slope of a uniform reversal's energy against its polarisation, in stress-free cells, against alloy films' coercive fields: 4.0 times as large on 9 values (mark 50%). This missed our marks. In clamped AlScN it's 6 times. Films switch by nuclei and moving walls.", "That slope's relative changes, against those of coercive fields: the changes are 39% off; 12 of 14 go the right way. This met our marks.", "Barriers have no measured values. Other dopants weren't checked, nor the effects of vacancies.", "VASP's r²SCAN+rVV10 differs by 1% on 6 barriers (of 228 meV per formula unit on average).", "In undoped crystals, on 24 barriers (of 409 meV per formula unit on average), the differences from the RPA are 3% for r²SCAN+rVV10, 4% for r²SCAN, 8% for PBEsol, 4% for LDA and 2% for HSE06.", "The free path is searched twice, the second time harder, and the lower sound one is kept. ", "Our DFT code warns that the Berry phases' mesh is coarse, but 2×2×4 k-points changed 7 polarisations by 0.2% at most.", "Another quasi-random arrangement of the dopants changed 12 uniform barriers by 4% on average, and 19 meV per formula unit at most."], "starting_state": {"r²SCAN+rVV10": {"a_A": 3.288, "c_A": 5.104, "c_over_a": 1.552, "mean_u": 0.3913, "least_and_most_buckling_of_a_column_A": [0.2, 0.7], "volume_per_cation_site_A3": 23.9, "by_element": {"Al": {"coordination": 3.9, "bond_A": 1.914, "bader_charge_e": 2.49}, "Y": {"coordination": 4.0, "bond_A": 2.22, "bader_charge_e": 1.97}, "N": {"coordination": 3.5, "bond_A": 1.943, "bader_charge_e": -2.36}}}, "gap_eV": {"r²SCAN+rVV10": 3.35, "HSE06": 4.16}}, "uniform_reversal": {"by the layered hexagonal structure": {"motion": "Each buckled layer flattens, and buckles the other way.", "barrier_meV_per_formula_unit": {"r²SCAN+rVV10": 224.3, "r²SCAN": 232.0, "PBEsol": 180.9, "LDA": 182.6, "HSE06": 217.0}, "polarisation_uC_per_cm2": {"r²SCAN+rVV10": 112.0, "r²SCAN": 112.0, "PBEsol": 110.8, "LDA": 112.3}, "steepest_slope_as_a_field_there_and_back_MV_per_cm": {"r²SCAN+rVV10": [24.5, 27.8], "r²SCAN": [25.5, 28.7], "PBEsol": [20.5, 23.2], "LDA": [21.0, 23.8]}, "reversed_state's_energy_meV_per_formula_unit": {"r²SCAN+rVV10": -19.5, "r²SCAN": -19.5, "PBEsol": -17.3, "LDA": -17.9}, "r²SCAN+rVV10": {"anions'_mean_travel_against_the_cations_A": 1.117, "effective_charge_of_an_anion_over_that_travel_e": -2.99, "images": {"charge_switched_uC_per_cm2": [0.0, 7.1, 16.8, 30.7, 50.8, 78.6, 111.7, 148.8, 176.9, 195.9, 208.6, 217.4, 223.9], "energy_meV_per_formula_unit": [0.0, 11.7, 44.5, 94.4, 152.8, 203.4, 224.0, 198.7, 140.7, 78.0, 26.4, -7.5, -19.5], "largest_force_left_eV_per_A": 0.04}}, "top": {"r²SCAN+rVV10": {"a_A": 3.45, "c_A": 4.477, "c_over_a": 1.298, "mean_u": 0.5003, "least_and_most_buckling_of_a_column_A": [-0.03, 0.03], "volume_per_cation_site_A3": 23.07, "by_element": {"Al": {"coordination": 4.1, "bond_A": 1.96, "bader_charge_e": 2.5}, "Y": {"coordination": 4.7, "bond_A": 2.233, "bader_charge_e": 1.96}, "N": {"coordination": 3.9, "bond_A": 1.998, "bader_charge_e": -2.37}}}, "gap_eV": {"r²SCAN+rVV10": 1.98, "HSE06": 2.68}}}}, "lowest_free_path_found": {"search": "PET-MAD relaxed 10 paths, towards 1 reversed state. The one that was kept, by its r²SCAN+rVV10 top, began as the route by the layered hexagonal structure, taken by single columns. It has 20 high summits in PET-MAD, of which r²SCAN+rVV10 refined 1.", "barrier_meV_per_formula_unit": {"r²SCAN+rVV10": 48.9, "r²SCAN": 46.0, "PBEsol": 47.8, "LDA": 50.4, "HSE06": 44.4}, "r²SCAN+rVV10": {"barrier_eV_per_cell": 2.35, "barrier_over_the_lowest_uniform_one": 0.22, "columns_at_the_top": {"under a fifth of the way": 15, "on their way": 2, "over four fifths of the way": 7}}, "top": {"r²SCAN+rVV10": {"a_A": 3.3, "c_A": 5.141, "c_over_a": 1.558, "mean_u": 0.4624, "least_and_most_buckling_of_a_column_A": [-0.7, 0.72], "volume_per_cation_site_A3": 24.24, "by_element": {"Al": {"coordination": 3.9, "bond_A": 1.908, "bader_charge_e": 2.49}, "Y": {"coordination": 4.1, "bond_A": 2.231, "bader_charge_e": 1.98}, "N": {"coordination": 3.5, "bond_A": 1.94, "bader_charge_e": -2.36}}}, "gap_eV": {"r²SCAN+rVV10": 3.09, "HSE06": 3.86}}}, "changes": {"from": "AlN with Y on 25% of the cation sites, stress-free", "the barrier to uniform reversal by the layered hexagonal structure, in meV per formula unit": {"r²SCAN+rVV10": -9.9, "r²SCAN": -9.8, "PBEsol": -7.8, "LDA": -8.1, "HSE06": -9.5, "methods_agree_on_the_sign": "yes"}, "the barrier on the lowest free path found, in meV per formula unit": {"r²SCAN+rVV10": -9.5, "r²SCAN": -7.6, "PBEsol": -11.7, "LDA": -12.5, "HSE06": -8.5, "methods_agree_on_the_sign": "yes"}, "the polarisation that reverses by the layered hexagonal structure, in μC/cm²": {"r²SCAN+rVV10": -0.2, "r²SCAN": -0.2, "PBEsol": -0.2, "LDA": -0.2, "methods_agree_on_the_sign": "too close to tell"}}, "r²SCAN+rVV10_structure_at_the_top_by_the_layered_hexagonal_structure": {"cell_A": [[10.35, 0.0, 0.0], [0.0, 11.951, 0.0], [0.0, 0.0, 8.953]], "fractional_positions": {"Al": "0.9991 0.9984 0.9521; 0.1551 0.2526 0.9658; 0.0108 0.1650 0.2115; 0.1631 0.4187 0.2214; 0.0022 0.9967 0.4912; 0.0041 0.1637 0.7317; 0.1645 0.4200 0.7250; 0.0049 0.4990 0.9666; 0.1584 0.7537 0.9673; 0.0106 0.6600 0.2239; 0.1619 0.9177 0.2419; 0.0083 0.5055 0.4799; 0.1596 0.7500 0.4793; 0.0062 0.6634 0.7222; 0.1611 0.9111 0.7061; 0.3162 0.1667 0.2305; 0.4816 0.4163 0.2378; 0.3276 0.9966 0.4819; 0.4834 0.2546 0.4750; 0.3216 0.1667 0.7161; 0.4820 0.4209 0.7117; 0.5002 0.7557 0.9513; 0.3215 0.6718 0.2447; 0.3232 0.5086 0.4770; 0.4959 0.7488 0.4927; 0.3265 0.6746 0.7051; 0.5012 0.9123 0.7208; 0.6790 0.9949 0.9656; 0.8536 0.2475 0.9657; 0.8563 0.4114 0.2195; 0.8471 0.2523 0.4793; 0.8561 0.4137 0.7264; 0.8423 0.7469 0.9528; 0.8435 0.7438 0.4901; 0.6684 0.6717 0.7207; 0.8411 0.9080 0.7251", "Y": "0.1559 0.2541 0.4749; 0.3175 0.9898 0.9649; 0.4840 0.2488 0.9748; 0.3200 0.5211 0.9744; 0.4914 0.9130 0.2217; 0.6741 0.1891 0.2224; 0.6744 0.9996 0.4769; 0.6695 0.1766 0.7247; 0.6759 0.4954 0.9661; 0.6665 0.6598 0.2235; 0.8556 0.9094 0.2158; 0.6747 0.4840 0.4768", "N": "0.0232 0.0127 0.2239; 0.1629 0.2554 0.2137; 0.9805 0.1500 0.4817; 0.1659 0.4366 0.4779; 0.0028 0.9986 0.7214; 0.1615 0.2531 0.7302; 0.0037 0.1584 0.9611; 0.1518 0.4097 0.9680; 0.0077 0.5021 0.2196; 0.1621 0.7522 0.2386; 0.0007 0.6629 0.4816; 0.1627 0.9148 0.4806; 0.0063 0.5039 0.7263; 0.1623 0.7507 0.7085; 0.0076 0.6614 0.9637; 0.1360 0.9035 0.9693; 0.3107 0.0082 0.2390; 0.4658 0.2581 0.2378; 0.3393 0.1553 0.4820; 0.4720 0.4154 0.4750; 0.3267 0.9961 0.7110; 0.4726 0.2611 0.7117; 0.3023 0.1682 0.9654; 0.4887 0.4239 0.9744; 0.3221 0.5081 0.2372; 0.4797 0.7348 0.2266; 0.3293 0.6717 0.4817; 0.4846 0.9081 0.4879; 0.3257 0.5099 0.7125; 0.4965 0.7468 0.7162; 0.3285 0.7053 0.9665; 0.5188 0.9134 0.9549; 0.6745 0.0033 0.2141; 0.8695 0.2580 0.2186; 0.6682 0.2004 0.4722; 0.8694 0.4070 0.4785; 0.6733 0.9848 0.7276; 0.8592 0.2581 0.7266; 0.6918 0.1621 0.9694; 0.8605 0.4055 0.9672; 0.6711 0.4634 0.2270; 0.8560 0.7295 0.2169; 0.6702 0.6802 0.4912; 0.8571 0.9004 0.4882; 0.6678 0.4913 0.7228; 0.8422 0.7432 0.7271; 0.6680 0.6846 0.9522; 0.8410 0.9123 0.9541"}}, "run_times": ["one route's r²SCAN+rVV10 relaxations and elastic bands in our DFT code, with starts and steps from PET-MAD (96 atoms): 513 s on 8 vCPUs (AMD EPYC 9755).", "a search for paths with PET-MAD, and its r²SCAN+rVV10 saddles in our DFT code, 2 runs (96 atoms): 1,949 to 7,141 s each on 16 vCPUs (AMD EPYC 9755, Intel Xeon 6975P-C).", "r²SCAN+rVV10 single points in our DFT code, with a search for lower electronic states and Bader charges (96 atoms): 846 s on 8 vCPUs (AMD EPYC 9755).", "the phases, bands and saddle relaxed again in r²SCAN, in our DFT code, with steps from PET-MAD (96 atoms): 505 s on 8 vCPUs (AMD EPYC 9755).", "r²SCAN single points in our DFT code, with a search for lower electronic states (96 atoms): 396 s on 8 vCPUs (AMD EPYC 9755).", "the phases, bands and saddle relaxed again in PBEsol, in our DFT code, with steps from PET-MAD (96 atoms): 520 s on 8 vCPUs (AMD EPYC 9755).", "PBEsol single points in our DFT code, with a search for lower electronic states (96 atoms): 94 s on 8 vCPUs (AMD EPYC 9755).", "the phases, bands and saddle relaxed again in LDA, in our DFT code, with steps from PET-MAD (96 atoms): 439 s on 8 vCPUs (AMD EPYC 9755).", "LDA single points in our DFT code, with a search for lower electronic states (96 atoms): 64 s on 8 vCPUs (AMD EPYC 9755).", "HSE06 single points in our DFT code, with a search for lower electronic states (96 atoms): 32 s on one H100.", "r²SCAN+rVV10 single points in our DFT code, with a search for lower electronic states and Berry phases (96 atoms): 425 s on 8 vCPUs (AMD EPYC 9755).", "r²SCAN single points in our DFT code, with a search for lower electronic states and Berry phases (96 atoms): 490 s on 8 vCPUs (AMD EPYC 9755).", "PBEsol single points in our DFT code, with a search for lower electronic states and Berry phases (96 atoms): 99 s on 8 vCPUs (AMD EPYC 9755).", "LDA single points in our DFT code, with a search for lower electronic states and Berry phases (96 atoms): 80 s on 8 vCPUs (AMD EPYC 9755)."]}